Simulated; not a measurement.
{"formula": "NiTiO3", "space_group": "R-3", "property": "the electronic and static permittivities, Born charges and optical vibrations at Γ", "method": {"name": "the dielectric response, starting from the crystal as relaxed in r²SCAN+D4", "program": "our DFT code", "run_in": "r²SCAN+D4, with HSE06's ε∞", "as_run": ["Our DFT code calculated the vibrations at Γ and the Born charges in r²SCAN+D4, from the forces and the Berry phases with atoms moved, for the relaxed crystal, in its magnetic order. Perturbation theory here doesn't take that functional with spin, so the electronic permittivity is HSE06's, on the same structure. In our tests HSE06's electronic permittivity was 5% below the measured one in MnO, and 7 to 25% below PBEsol+U's in four oxides."], "by_quantity": ["birefringence: HSE06, on the structure from r²SCAN+D4, of the electrons alone, at long wavelengths; in size", "electronic permittivity: HSE06, on the structure from r²SCAN+D4", "refractive index: HSE06, on the structure from r²SCAN+D4, of the electrons alone, at long wavelengths"], "in_general": "Perturbation theory gives the electronic permittivity and, except in most magnets, the Born charges. Where it can't take the ground state's functional, another stands in. Harmonic vibrations give the ions' part. Against measurements, r²SCAN's electronic permittivity was typically 5% off (HSE06's 2%), at worst 31% high or 66% low, and the top frequency 3%. Across 120 crystals, r²SCAN's static permittivity was typically 4% off below 20, and 21% above. Our DFT code gives the electrons' response and force constants. A repeat uses VASP. Our own scripts take slopes where runs give only forces or Berry phases, impose symmetry and sum rules, find the modes, and apply Gonze and Lee's formulas."}, "notes": ["Our DFT code calculated the vibrations at Γ and the Born charges in r²SCAN+D4, from the forces and the Berry phases with atoms moved, for the relaxed crystal, in its magnetic order. Perturbation theory here doesn't take that functional with spin, so the electronic permittivity is HSE06's, on the same structure. In our tests HSE06's electronic permittivity was 5% below the measured one in MnO, and 7 to 25% below PBEsol+U's in four oxides."], "structure": {"cell": {"a": 5.015, "c": 13.683}, "sites": [["Ni", "6c", 0, 0, 0.1505], ["Ti", "6c", 0, 0, 0.3566], ["O", "18f", 0.0139, 0.6996, 0.2528]], "relaxed_in": "r²SCAN+D4", "starting_structure": "a measured one from the Crystallography Open Database"}, "values": {"electronic_permittivity": "5.17 (in HSE06, on the structure from r²SCAN+D4)", "static_permittivity": 18.8, "refractive_index": "2.274 (in HSE06, on the structure from r²SCAN+D4)", "birefringence": "0.153 (in HSE06, on the structure from r²SCAN+D4)", "lowest_optical_vibration_at_Γ_in_cm⁻¹": "197 (in r²SCAN+D4)", "highest_vibration_at_Γ_without_the_longitudinal_shift_in_cm⁻¹": "699 (in r²SCAN+D4)", "highest_vibration_at_Γ_with_the_longitudinal_shift_in_cm⁻¹": 804}, "notes_on_the_results": {"notes": ["Electronic permittivity ε∞, with the ions held: 5.40 in the plane of a and b and 4.71 along c, with a mean of 5.17. Well below the gap and above the vibrations, the mean gives a refractive index of 2.274, and the birefringence is 0.153, with the lower index for a field along c.", "Born charges in e, as means over directions: Ni +2.22, Ti +5.28 (principal values +4.05, +5.89 and +5.89), O −2.50 (principal values −3.77, −2.39 and −1.33).", "Static permittivity, with the ions free and the cell held: 21.4 in the plane of a and b and 13.7 along c, with a mean of 18.8. Of the 13.6 that the ions add to the mean, 6.36 comes from the vibration at 311 cm⁻¹ (kinetic energy 79% O and 15% Ni), 2.07 from that at 550 cm⁻¹ (87% O and 13% Ti) and 1.66 from that at 284 cm⁻¹ (54% Ni and 43% O). The lowest vibration that adds 0.1 or more is at 239 cm⁻¹ (47% Ti and 45% Ni), and adds 0.77. The polar vibrations' mean frequency, weighted by what each adds and taken over inverse squares, is 337 cm⁻¹.", "Optical vibrations at Γ, without the longitudinal shift, run from 197 to 699 cm⁻¹, and number 27. The lowest one's kinetic energy is 82% Ni and 17% Ti, and the highest one's 98% O. With the field that a long polar wave brings, the highest frequency in any direction is 804 cm⁻¹, and that vibration's kinetic energy is 69% O and 29% Ti.", "For comparison, the crystal was relaxed again and calculated wholly in PBEsol, with a U of 6.2 eV on Ni, without dispersion forces. Its volume there is 1.2% larger. That gives a mean electronic permittivity of 5.96 and a static one of 20.1, with the lowest vibration at 191 cm⁻¹."]}, "run_times": {"this_calculation": ["Our DFT code, r²SCAN+D4 finite-difference Γ-point phonons with their ground state (20 atoms, 81 k-points, spin-polarised): 29 min on 16 vCPUs (Intel Xeon).", "Our DFT code, r²SCAN+D4 single point with Berry-phase polarisation, 11 runs (20 atoms, 6×6×6 k-mesh, spin-polarised): 54 s to 5.8 min each on 16 vCPUs, summing to 31 min.", "Our DFT code, HSE06 single point (20 atoms, 25 k-points, spin-polarised): 95 s on 16 vCPUs (AMD EPYC).", "Our DFT code, HSE06 DFPT permittivity and Born charges with their ground state (20 atoms, 25 k-points, spin-polarised): 8.2 min on 16 vCPUs (AMD EPYC).", "Our DFT code, PBEsol+U single point (20 atoms, 49 k-points, spin-polarised): 31 s on 4 vCPUs (Intel Xeon).", "Our DFT code, PBEsol+U single point (20 atoms, 242 k-points, spin-polarised): 34 s on 16 vCPUs (Intel Xeon).", "Our DFT code, PBEsol+U relaxation (20 atoms, 49 k-points, spin-polarised, 6 steps): 17 s on 16 vCPUs (Intel Xeon).", "Our DFT code, PBEsol+U single point with band energies, 3 runs (20 atoms, 242 k-points, spin-polarised): from 14 s (bands at 31 k-points) to 46 s (bands at 48 k-points) on 16 vCPUs (Intel Xeon), summing to 78 s.", "Our DFT code, PBEsol+U DFPT Γ-point phonons, permittivity and Born charges with their ground state (20 atoms, 49 k-points, 128-point k-mesh for the field's response in a reduced basis, spin-polarised): 9.5 min on 16 vCPUs (Intel Xeon).", "Together these used 22 vCPU-hours."]}}